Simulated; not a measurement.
{"formula": "RbK2Tl2Cl5", "space_group": "Immm", "property": "orbital make-up of the electronic states", "method": {"name": "r²SCAN+rVV10, with Löwdin's projections of the states", "program": "our DFT code", "known_error": "In our tests on 61 crystals, our DFT code and VASP agreed within 0.05 eV on a centre and 1 point on a share nine times in ten, but another choice of orbitals often changes a share by 10 to 60% of itself, and typically moves a centre by 0.1 eV, or by 0.3 for an early metal's d and 0.7 for a metal's p."}, "notes": ["Our DFT code projects the states on free atoms' orbitals, made orthogonal by Löwdin's method, and our own script averages over energy, so counts and shares are approximate.", "A shell's centre is the mean energy of the middle 80% of its filled states, over all its element's atoms, and its marks are the means around their 10% and 90% points. Its count includes its share of the bonds, so a formally empty shell has one too.", "Energies are from the valence-band top, and states are counted down to −17 eV. A shell may have gaps between its marks, so its centre is a mean and needn't be a level. Weight in a distant band can pull a mark far out, and the centre too.", "The shares of the highest filled and the lowest empty state are means over any states that are degenerate with them. Those within 0.3 eV can differ, since a flatter band nearby can outweigh that state.", "The rest of the states lies in shells that aren't named, such as most elements' outer s, or in no orbital, as between the atoms. Most metals' empty p shells aren't projected on, so their neighbours' counts and shares take in part of that weight.", "These states are calculated without spin–orbit coupling, which would split Rb 4p and Tl 6p.", "The remaining notes are on the crystal's structure and ground state.", "Without spin–orbit coupling, the gap in r²SCAN+rVV10 of a halide of Tl or Pb is typically about 10% too narrow.", "With spin–orbit coupling a gap in r²SCAN+rVV10 is usually too narrow, so it needn't be nearer the real one than the gap without."], "structure": {"cell": {"a": 4.466, "b": 6.347, "c": 22.547}, "sites": [["Rb", "2a", 0, 0, 0], ["K", "4i", 0, 0, 0.2009], ["Tl", "4i", 0, 0, 0.3978], ["Cl", "2d", 0.5, 0, 0.5], ["Cl", "4j", 0.5, 0, 0.1051], ["Cl", "4j", 0.5, 0, 0.297]], "relaxed_in": "r²SCAN+rVV10", "starting_structure": "a calculated one, made by putting other elements into a structure from the Materials Project or the Crystallography Open Database and relaxing it with the learned potential PET-OMat"}, "values": {"filled_shells": {"Rb 4p": {"electrons_per_atom": 6.0, "centre_eV": -9.5, "lower_mark_eV": -9.6, "upper_mark_eV": -9.4}, "K 3p": {"electrons_per_atom": 6.0, "centre_eV": -12.22, "lower_mark_eV": -12.3, "upper_mark_eV": -12.1}, "Tl 6s": {"electrons_per_atom": 1.9, "centre_eV": -3.38, "lower_mark_eV": -4.7, "upper_mark_eV": -0.4}, "Tl 6p": {"electrons_per_atom": 0.8, "centre_eV": null, "lower_mark_eV": null, "upper_mark_eV": -1.6}, "Cl 3p": {"electrons_per_atom": 5.7, "centre_eV": -1.9, "lower_mark_eV": -2.7, "upper_mark_eV": -1.2}}, "shares_within_0.3_eV_of_the_valence_band_top_percent": {"Cl 3p": 62, "Tl 6s": 35, "Tl 6p": 2, "the rest": 2}, "shares_within_0.3_eV_of_the_conduction_band_bottom_percent": {"Tl 6p": 78, "Cl 3p": 6, "the rest": 15}, "shares_of_the_highest_filled_state_percent": {"Cl 3p": 61, "Tl 6s": 38, "the rest": 1}, "shares_of_the_lowest_empty_state_percent": {"Tl 6p": 82, "Cl 3p": 7, "the rest": 12}}, "ground_state": {"method": "r²SCAN+rVV10", "program": "our DFT code", "energy_above_hull_meV_per_atom": 16, "magnetic_order": "none"}, "notes_on_the_results": {"notes": ["Part of Tl 6p lies far down, among the s bands, which pull its lower mark down to −14.2 eV, and can pull its centre too, which comes out at −4.38 eV, so neither is given as a value.", "The highest energy at which Rb 4p holds most of the states is −9.35 eV, and the next band begins 4.45 eV above that. The highest energy at which K 3p holds most of the states is −12.10 eV, and the next band begins 2.15 eV above that."]}, "run_times": {"this_property": ["Our DFT code, r²SCAN+rVV10 single point with density of states (10 atoms, 6×6×6 k-mesh, 13×13×13 k-mesh for the density of states): 72 s on 16 vCPUs (Intel Xeon)."]}}